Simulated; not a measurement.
{"formula": "InAs2Se6", "space_group": "C2/c", "property": "surface energy and work function", "of": {"face": "(1 1 0)", "termination": "Se, with As at 0.75 Å beneath it as cut"}, "method": {"name": "r²SCAN+rVV10 on a slab", "program": "dft", "known_error": "In our r²SCAN tests, work functions were 0.2 eV too low on average and up to 0.7 (37 faces of 16 crystals), and five elements' mean surface energies within 21% of measurement; compounds' are untested."}, "notes": ["The surface stress is rough: in our test on one face of a metal, it went from 0.8 to 1.9 N/m with the mesh and the thickness.", "The cut parts a slightly buckled plane of atoms, and a face that ends in the whole plane can have very different values.", "The cut breaks 3.0 As–Se (2.37 Å) and 3.0 Se–Se (2.27 Å) bonds per nm², for the two new faces together.", "The slab is bare and stoichiometric. A learned potential (PET-OMat) chose its cut and starting positions, from which r²SCAN+rVV10 relaxed it, with its middle held. A reconstruction may have been missed, and no other thickness was tried."], "caution": "Some of these results are doubtful; see the notes after them.", "structure": {"cell": {"a": 13.681, "b": 12.244, "c": 7.869, "beta": 123.3}, "sites": [["In", "4e", 0, 0.1503, 0.25], ["As", "8f", 0.1968, 0.4039, 0.4884], ["Se", "8f", 0.0636, 0.4476, 0.9856], ["Se", "8f", 0.1388, 0.2501, 0.5955], ["Se", "8f", 0.1415, 0.0445, 0.1855]], "relaxed_in": "r²SCAN+rVV10", "starting_structure": "a calculated one from the Alexandria database", "slab": {"atoms": 36, "thickness_A": 16.7, "surface_cell": {"a": 7.87, "b": 9.18, "gamma": 65.9}}}, "values": {"surface_energy_J_per_m2": 0.33, "work_function_eV": 5.16, "tensile_surface_stress_averaged_over_directions_N_per_m": 0.0, "outer_atoms_move_out_from_slab_middle_A": {"Se": 0.19}}, "ground_state": {"method": "r²SCAN+rVV10", "program": "dft", "energy_above_hull_meV_per_atom": 109, "magnetic_order": "none"}, "notes_on_the_results": {"notes": ["Relaxing forms new Se–Se bonds of 2.32 Å in place of severed ones.", "It moves Se atoms by up to 2.3 Å, so the values are of a face that has rearranged, and may no longer end as it was cut.", "The atoms of so soft a crystal can stay where the learned potential left them, with forces under the limit, so the outer atoms' moves are unsure.", "Another cut of this face, which the learned potential puts about as low or lower, wasn't calculated to the end or failed a check.", "The remaining notes are on the crystal's structure and ground state.", "The crystal's relaxation moved far from the starting structure.", "The ground state's bands, in r²SCAN+rVV10, touch or overlap only slightly, and that functional can close a real gap."]}, "run_times": {"this_property": ["The learned potential PET-OMat, first guess at the structure, which DFT may not use (18 atoms): 14 s on 4 vCPUs (AMD EPYC).", "The learned potential PET-OMat, screening and relaxations of candidate slabs, 4 runs (at most 128 atoms): from 75 s (1 face) to 13 min (14 faces) on 16 vCPUs (AMD EPYC), summing to 18 min.", "r²SCAN+rVV10 relaxation in a fixed cell, 4 runs (36 atoms, cell with vacuum): from 85 s (16 k-points, 8 steps) to 5.0 min (20 k-points, 20 steps) on 16 vCPUs (AMD EPYC), summing to 11 min.", "r²SCAN+rVV10 single point, 7 runs: from 39 s (18 atoms, 360 k-points) to 94 s (36 atoms, 42 k-points, cell with vacuum) on 16 vCPUs (AMD EPYC), summing to 7.4 min.", "r²SCAN+rVV10 single point with band energies (36 atoms, 36 k-points, bands at 14 k-points, cell with vacuum): 84 s on 16 vCPUs (AMD EPYC).", "Together these used 10 vCPU-hours.", "These runs were for 4 cuts of its faces together."]}}